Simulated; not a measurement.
{"formula": "Hf3Ni4Bi4", "space_group": "I-42m", "property": "effective masses", "method": {"name": "r²SCAN without spin–orbit coupling or phonons, as the bare bands' conductivity masses, averaged over each edge's carriers at 300 K", "program": "The DFT code and BoltzTraP2 26.3.1", "known_error": "We have no test on the edges of a gap that may lie between d levels, whose masses depend strongly on the functional."}, "notes": ["A carrier's mass is the harmonic mean over directions.", "The distance to the next band is the least at one k-point, among the states within 0.1 eV of the edge.", "Coordinates of k are in the reciprocal axes of the conventional cell.", "The remaining notes are on the crystal's structure and ground state.", "Without spin–orbit coupling, the gap in r²SCAN of a compound of Pb, Bi or Po can be far wider than the real one, as it is in PbTe and Bi₂Te₃."], "values": {"electron_mass_mₑ": 0.38, "electron_masses_by_direction_mₑ": {"in the ab plane": 0.3, "along c": 0.86}, "electron_density_of_states_mass_mₑ": 0.4, "effective_density_of_conduction_states_at_300_K_per_cm3": 6.4e+18, "conduction_bottom_at": "zone-boundary point k = (0, 0, 1)", "distance_to_the_next_conduction_band_eV": 0.09, "hole_mass_mₑ": 0.65, "hole_masses_by_direction_mₑ": {"in the ab plane": 0.46, "along c": 4.7}, "hole_density_of_states_mass_mₑ": 2.0, "effective_density_of_valence_states_at_300_K_per_cm3": 7.1e+19, "valence_top_at": "zone-boundary point k = (0.5, 0.5, 0)", "distance_to_the_next_valence_band_eV": 0.0}, "structure": {"cell": {"a": 6.18, "c": 12.161}, "sites": [["Hf", "2a", 0, 0, 0], ["Hf", "4d", 0, 0.5, 0.25], ["Ni", "8i", 0.2339, 0.2339, 0.1305], ["Bi", "4c", 0, 0.5, 0], ["Bi", "4e", 0, 0, 0.2686]], "relaxed_in": "r²SCAN", "starting_structure": "a calculated one from the Open Quantum Materials Database"}, "ground_state": {"method": "r²SCAN", "program": "dft", "energy_above_hull_meV_per_atom": 0, "magnetic_order": "none"}, "run_times": {"this_property": ["r²SCAN single point with band energies (11 atoms, 5×5×5 k-mesh, bands at 30 k-points): 25 s on 4 vCPUs (AMD EPYC).", "r²SCAN single point with band energies, 5 runs (11 atoms, 5×5×5 k-mesh): from 31 s (bands at 249 k-points) to 52 s (bands at 320 k-points) on 16 vCPUs (AMD EPYC), summing to 3.2 min.", "BoltzTraP2, band interpolation and Boltzmann transport (11 atoms, 7 bands, 684 irreducible k-points): 16 s on 4 vCPUs (AMD EPYC).", "Together these used 54 vCPU-minutes."]}}